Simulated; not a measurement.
{"formula": "CsCaI3", "space_group": "Pnma", "property": "surface energy and band edges", "of": {"face": "(1 0 0)", "termination": "2 I, with Cs at 1.21 Å beneath it as cut"}, "method": {"name": "r²SCAN+rVV10 on a slab, with HSE06 for the band edges that are marked so", "program": "dft", "known_error": "In our tests on ten faces, ionisation energies were on average 0.4 eV off in HSE06 and 0.8 in r²SCAN, and up to 1.1 and 1.7 too low (MgO), and seven faces' affinities 0.3 and 0.4 eV off on average, and up to 0.9 and 1.2; the surface energy is untested."}, "notes": ["The band edges are the crystal's own, and leave out the face's states in the gap.", "The cut breaks 5.8 Cs–I (3.87 to 4.12 Å) and 3.9 Ca–I (3.11 Å) bonds per nm², for the two new faces together.", "The slab is bare and stoichiometric. A learned potential (PET-OMat) chose its cut and starting positions, from which r²SCAN+rVV10 relaxed it, with its middle held. A reconstruction may have been missed.", "The remaining notes are on the crystal's structure and ground state.", "The gap of a halide in r²SCAN+rVV10 is typically 25 to 35% too narrow, by our tests.", "With spin–orbit coupling a gap in r²SCAN+rVV10 is usually too narrow, so it needn't be nearer the real one than the gap without."], "caution": "The crystal's structure or ground state is in some doubt; see the notes after the results.", "structure": {"cell": {"a": 8.679, "b": 12.232, "c": 8.396}, "sites": [["Cs", "4c", 0.0621, 0.25, 0.4795], ["Ca", "4a", 0, 0, 0], ["I", "4c", 0.5009, 0.25, 0.5619], ["I", "8d", 0.2012, 0.5307, 0.6986]], "relaxed_in": "r²SCAN+rVV10", "starting_structure": "a calculated one from the Materials Cloud three-dimensional crystals database, as copied in the data set Massive Atomic Diversity", "slab": {"atoms": 60, "thickness_A": 26.0, "surface_cell": {"a": 8.4, "b": 12.23, "gamma": 90.0}}}, "values": {"surface_energy_J_per_m2": 0.27, "ionisation_energy_eV": 7.02, "electron_affinity_eV": 2.61, "ionisation_energy_hse06_eV": 7.39, "electron_affinity_hse06_eV": 2.27, "gap_at_face_eV": 4.05, "filled_surface_states_above_valence_top_eV": 0.37, "tensile_surface_stress_averaged_over_directions_N_per_m": 0.1, "outer_atoms_move_out_from_slab_middle_A": {"I": -0.1}}, "ground_state": {"method": "r²SCAN+rVV10", "program": "dft", "energy_above_hull_meV_per_atom": 15, "magnetic_order": "none"}, "notes_on_the_results": {"notes": ["The values leave out spin–orbit coupling, which takes the crystal's gap from 4.41 to 4.14 eV, and can move both band edges.", "The remaining notes are on the crystal's structure and ground state.", "The crystal lies 15 meV per atom above another structure of this formula, one from the Materials Project in space group Pnma too but with its atoms arranged differently.", "The ground state's band edges weren't searched for again with spin–orbit coupling, so its gap with that may be too wide."]}, "run_times": {"this_property": ["The learned potential PET-OMat, first guess at the structure, which DFT may not use (20 atoms): 10 s on 4 vCPUs (Intel Xeon).", "The learned potential PET-OMat, screening and relaxations of candidate slabs, 4 runs (at most 128 atoms): from 33 s (1 face) to 5.5 min (12 faces) on 16 vCPUs (Intel Xeon), summing to 8.3 min.", "r²SCAN+rVV10 single point, 9 runs (cell with vacuum): from 17 s (40 atoms, 9 k-points) to 71 s (60 atoms, 6 k-points) on 16 vCPUs, summing to 7.0 min.", "r²SCAN+rVV10 single point, 7 runs: from 37 s (20 atoms, 18 k-points) to 4.0 min (40 atoms, 2 k-points, cell with vacuum) on 4 vCPUs (Intel Xeon), summing to 13 min.", "r²SCAN+rVV10 relaxation in a fixed cell, 8 runs (4 k-points, cell with vacuum): from 10 s (20 atoms, 5 steps) to 90 s (60 atoms, 5 steps) on 16 vCPUs, summing to 6.5 min.", "r²SCAN+rVV10 single point with band energies, 4 runs (cell with vacuum): from 2.2 min (40 atoms, 9 k-points, bands at 16 k-points) to 5.9 min (60 atoms, 6 k-points, bands at 14 k-points) on 16 vCPUs (Intel Xeon), summing to 16 min.", "r²SCAN+rVV10 single point with band energies (20 atoms, 8 k-points, bands at 1 k-point): 29 s on 4 vCPUs (Intel Xeon).", "HSE06 single point with band energies (20 atoms, 8 k-points, bands at 1 k-point): 30 s on 32 vCPUs (Intel Xeon).", "HSE06 single point, 4 runs (cell with vacuum): from 61 s to 2.6 min (both of those: 20 atoms, 4 k-points) on 16 vCPUs (Intel Xeon), summing to 7.2 min.", "Together these used 13 vCPU-hours.", "These runs were for 4 cuts of its faces together."]}}